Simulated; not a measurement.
{"material": "amorphous Hf₅₆Y₄₄ oxide", "family": "amorphous high-κ oxides", "design": {"base": "Hf", "second": "Y", "second_percent": 44, "third": null, "third_percent": 0, "fourth": null, "fourth_percent": 0, "nitrogen": 0}, "nominal_atomic_percent": {"Hf": 20.14, "O": 64.03, "Y": 15.83}, "method": "The learned potential PET-MAD-S 1.6 cooled 6 melts of about 101 atoms (starting temperature 4200 to 4500 K) at 93 to 280 K/ps, with its pressure corrected to DFT's, to 45% of their starting temperature, and then to 300 K in a few ps. r²SCAN+rVV10 then relaxed each glass's atoms and volume at 0 K. Springs kept the hot anions from pairing. So fast a quench leaves more disorder than a real glass has, and the composition may really crystallise or unmix. VASP then calculated the cells in r²SCAN+rVV10 at one k-point, without spin. A cell counts as relaxed if no force is over 0.15 eV/Å. A learned potential proposes how the ions follow a strain or a field, and directions in which it slides are pinned. That can leave one cell's modulus a fifth too high. The moduli are Voigt's averages, an upper bound. Neighbours are counted within 1.32 times the cation's usual distance to its three nearest anions, and their means are over the cations. The mean bond length averages each kind of bond's median. The formation energy is from the elements' crystals and molecules, whose runs had their own cutoff and k-meshes, with no correction. The electrons' responses are plain r²SCAN's. The spectrum is of independent electrons on a finer mesh, with the empty bands raised by HSE06's shift. Tauc's line is fitted where α is 30,000 to 200,000 per cm, and no gap is given where it ends well below the cells' lowest transitions. The index is at 633 nm, from ε∞ in a finite field, with that spectrum's dispersion.", "check_against_measurements": {"summary": "Against measurements on dense films and bulk glasses of oxides and oxynitrides, this method's mean error, and its root-mean-square error in a change, were: density 1% low and 5% (45 cases); Young's modulus 18% low and 21% (29 cases); index 1% high and 3% (34 cases); dielectric constant κ 3% low and 37% (76 cases); Tauc gap 13% low and 23% (31 cases, and 1 with no value). Over amorphous materials of all sorts, they were 1% high and 2% for 50 bond lengths, and 1% high and 13% for 53 coordination numbers. No formation energy or thermal conductivity was compared.", "properties": {"density": {"bar": "met", "least_change_taken_as_resolved": "12%"}, "Young's modulus": {"bar": "missed, with an error in a change of 21% (23% among films), against a bar of 11% and 64% for predicting no change", "least_change_taken_as_resolved": "26%"}, "refractive index": {"bar": "missed, with an error in a change of 4.1% among films, against a bar of 3.5% and 19% for predicting no change", "least_change_taken_as_resolved": "7%"}, "dielectric constant κ": {"bar": "missed, with an error in a change of 37% (45% among films), against a bar of 15% and 90% for predicting no change", "least_change_taken_as_resolved": "57%"}, "Tauc gap": {"bar": "missed, with an error in a change of 23%, against a bar of 9% and 39% for predicting no change", "least_change_taken_as_resolved": "26%"}, "mean bond length": {"bar": "missed, with an error in a change of 2.7% among films, against a bar of 2% and 22% for predicting no change", "least_change_taken_as_resolved": "4%"}, "mean coordination number": {"bar": "missed, with an error in a change of 13% (15% among films), against a bar of 10% and 69% for predicting no change", "least_change_taken_as_resolved": "17%"}}}, "density_g_per_cm3": {"mean": 7.691, "standard_error": 0.059, "cells": 6}, "youngs_modulus_gpa": {"mean": 130.186, "standard_error": 3.362, "cells": 6}, "refractive_index": {"mean": 2.044, "standard_error": 0.007, "cells": 4}, "static_dielectric_constant": {"mean": 19.646, "standard_error": 0.972, "cells": 4}, "tauc_gap_ev": {"mean": 5.498, "standard_error": 0.045, "cells": 4}, "mean_coordination": {"mean": 6.45, "standard_error": 0.062, "cells": 6}, "mean_bond_length_angstrom": {"mean": 2.195, "standard_error": 0.001, "cells": 6}, "formation_energy_ev_per_atom": {"mean": -3.801, "standard_error": 0.004, "cells": 6}, "reuss_lower_bound_on_youngs_modulus_gpa": 112.676, "neighbours": {"Hf": {"O": {"number": 6.23, "median_distance_angstrom": 2.098}}, "O": {"Hf": {"number": 1.959, "median_distance_angstrom": 2.098}, "Y": {"number": 1.665, "median_distance_angstrom": 2.31}}, "Y": {"O": {"number": 6.729, "median_distance_angstrom": 2.31}}}, "spectrum": {"note": "Near and below the gap it includes the defect states that so fast a quench leaves.", "photon_energy_ev": [4.5, 5.0, 5.5, 6.0, 6.5, 7.0, 7.5, 8.0, 8.5], "epsilon_2": [0.0, 0.0, 0.033, 0.335, 1.179, 2.532, 3.863, 4.838, 5.35]}, "notes_on_the_results": {"remarks": ["1 of the 6 melts showed Bragg peaks at first, and ended amorphous only when cooled again, faster.", "HSE06's highest filled and lowest empty levels at Γ, which may be a defect's, lie 5.27, 5.22, 5.38, 5.54 eV apart in the cells. It puts the six levels on each side of the gap 1.08 eV further apart, on average, than r²SCAN does.", "Tauc's line is fitted to the cells' mean r²SCAN spectrum of independent electrons, raised by that much, where α is 30,000 to 200,000 cm⁻¹. α first reaches 10,000 cm⁻¹ at 5.70 eV and 100,000 cm⁻¹ at 6.35 eV.", "The cells' own indices are 2.051, 2.056, 2.025, 2.044, and those cells' mean density is 7.630 g/cm³."]}, "run_times": ["melt and quench on the learned potential PET-MAD-S 1.6 (with VASP's single points, to correct its pressure), 6 runs (100 to 103 atoms): 3,590 to 13,707 s each on 4 vCPUs (AMD EPYC, Intel Xeon).", "r²SCAN+rVV10 relaxation in VASP, 6 runs (100 to 103 atoms): 349 to 1,553 s each on 16 vCPUs (AMD EPYC, Intel Xeon).", "r²SCAN response to a field in VASP, 4 runs (100 to 103 atoms): 1,778 to 3,798 s each on 16 vCPUs (AMD EPYC).", "r²SCAN+rVV10 force constants in VASP, 4 runs (100 to 103 atoms): 570 to 1,374 s each on 16 vCPUs (AMD EPYC, Intel Xeon).", "r²SCAN+rVV10 elastic constants in VASP, 6 runs (100 to 103 atoms): 1,187 to 1,777 s each on 16 vCPUs (AMD EPYC, Intel Xeon).", "HSE06 levels in VASP, 4 runs (100 to 103 atoms): 174 to 510 s each on 16 vCPUs (AMD EPYC, Intel Xeon).", "r²SCAN optical spectrum in VASP, 4 runs (100 to 103 atoms): 530 to 1,240 s each on 16 vCPUs (AMD EPYC, Intel Xeon)."]}